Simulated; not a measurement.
{"formula": "Sc5InGa3", "space_group": "P6_3/mcm", "property": "a calculation that gave no result", "of": {"calculation": "magnetocrystalline anisotropy", "settings": {"functional": "r2SCAN", "self-consistent": false}}, "method": {"name": "magnetocrystalline anisotropy, for the crystal as relaxed in r²SCAN", "program": "dft"}, "caution": "The crystal's structure or ground state is in some doubt; see the notes after the results.", "structure": {"cell": {"a": 8.37, "c": 6.059}, "sites": [["Sc", "4d", "1/3", "2/3", 0], ["Sc", "6g", 0.3015, 0, 0.25], ["In", "2b", 0, 0, 0], ["Ga", "6g", 0.6318, 0, 0.25]], "relaxed_in": "r²SCAN", "starting_structure": "a calculated one from the Alexandria database"}, "ground_state": {"method": "r²SCAN", "program": "dft", "energy_above_hull_meV_per_atom": 74, "magnetic_order": "ferromagnetic", "kind_of_order_is_decided_in_this_method": false}, "notes_on_the_results": {"notes": ["The anisotropy is not settled, since the spins' response to spin–orbit coupling could not be solved.", "The remaining notes are on the crystal's structure and ground state.", "The magnetic order is undecided, since the lowest states are too close to rank with confidence. DFT often gives a metal weak moments that the real one lacks, so this one's may not be real."]}, "run_times": {"this_calculation": ["r²SCAN single point with force-theorem magnetic anisotropy, stopped by an error (18 atoms, 150 k-points, spin-polarised): 46 s on 16 vCPUs (AMD EPYC)."]}}